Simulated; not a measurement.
{"formula": "BaAu2Te2", "space_group": "Pnma", "property": "electric field gradients and quadrupole couplings", "method": {"name": "r²SCAN+rVV10", "program": "dft", "known_error": "These runs use's own PAW data, which differ from the ground state's."}, "notes": ["The gradients are for atoms at rest. Vzz is the tensor's principal value of largest size. A coupling is the size of eQVzz/h, for the isotope's tabulated quadrupole moment Q (Stone, IAEA, INDC(NDS)-0833, 2021). A site's number counts its element's sites in the structure's order.", "Spin–orbit coupling is left out, which can move the gradients at and beside Au and Te. In our tests it moved some heavy elements' by next to nothing, and Bi's in Bi₂Se₃ by over half.", "The remaining notes are on the crystal's structure and ground state.", "Without spin–orbit coupling, a narrow gap in r²SCAN+rVV10 of a compound of Sb, Te, Hg or Tl can be too wide as well as too narrow.", "With spin–orbit coupling a gap in r²SCAN+rVV10 is usually too narrow, so it needn't be nearer the real one than the gap without."], "caution": "The crystal's structure or ground state is in some doubt; see the notes after the results.", "values": {"sites": {"Ba": {"Vzz_1e21_V_per_m2": 3.69, "asymmetry": 0.66, "isotope": "137Ba", "quadrupole_coupling_size_MHz": 21.0, "highest_NQR_line_MHz": 11.3}, "Au1": {"Vzz_1e21_V_per_m2": 35.8, "asymmetry": 0.03, "Vzz_axis": "at 85° to its shortest bond (to Te)", "isotope": "197Au", "quadrupole_coupling_size_MHz": 473, "highest_NQR_line_MHz": 237}, "Au2": {"Vzz_1e21_V_per_m2": -15.7, "asymmetry": 0.01, "Vzz_axis": "at 18° to its shortest bond (to Te)", "isotope": "197Au", "quadrupole_coupling_size_MHz": 207, "highest_NQR_line_MHz": 104}, "Te1": {"Vzz_1e21_V_per_m2": 29.1, "asymmetry": 0.21}, "Te2": {"Vzz_1e21_V_per_m2": -22.3, "asymmetry": 0.18}}}, "structure": {"cell": {"a": 10.638, "b": 4.634, "c": 11.696}, "sites": [["Ba", "4c", 0.2307, 0.25, 0.1831], ["Au", "4c", 0.4025, 0.25, 0.8722], ["Au", "4c", 0.4201, 0.25, 0.4817], ["Te", "4c", 0.0493, 0.25, 0.8152], ["Te", "4c", 0.1647, 0.25, 0.4793]], "relaxed_in": "r²SCAN+rVV10", "starting_structure": "a guess, made by putting other elements into another crystal's structure, and relaxing or resizing it with learned potentials"}, "ground_state": {"method": "r²SCAN+rVV10", "program": "dft", "energy_above_hull_meV_per_atom": 52, "magnetic_order": "none"}, "notes_on_the_results": {"notes": ["By Löwdin's projections in the DFT code, Au1's d orbitals hold 9.76 electrons, and dxy + dx²−y² − (dxz + dyz)/2 − dz² is −0.02, with z along the axis of Vzz; Au2's d orbitals hold 9.76 electrons, and dxy + dx²−y² − (dxz + dyz)/2 − dz² is +0.03, with z along the axis of Vzz. These counts move charge from anions to cations, so they compare only between sites with like neighbours, and to about 0.03 electron. A positive imbalance makes Vzz more positive, but uneven p orbitals, which aren't counted, often outweigh it.", "The gradient at Au1 and Au2 is less sure than the known error says. Those of linear gold(I) were 11 to 38% too small, and those of square-planar gold(III) up to 1.9 mm/s off, most of all where the measured one is near zero.", "The remaining notes are on the crystal's structure and ground state.", "The ground state's band edges weren't searched for again with spin–orbit coupling, so its gap with that may be too wide."]}, "run_times": {"this_property": ["r²SCAN+rVV10 single point with electric field gradients (20 atoms, 72 k-points): 66 s on 4 vCPUs (Intel Xeon).", "r²SCAN+rVV10 single point (20 atoms, 72 k-points): 43 s on 16 vCPUs (Intel Xeon).", "Together these used 16 vCPU-minutes."]}}